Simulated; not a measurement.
{"material": "amorphous Al₀.₅Y₀.₅O₁.₂₉N₀.₁₄ on GaN", "family": "amorphous insulators on GaN and silicon carbide", "design": {"channel": "GaN", "host": "Al", "guest": "Y", "share": 0.5, "nitrogen": 0.1}, "what": "one periodic stack of amorphous Al₀.₅Y₀.₅O₁.₂₉N₀.₁₄ and GaN(0001), with two interfaces", "formula": "Al24Ga120Y24H18N128O69", "method": "Quenched from the melt with the learned potential PET-MAD, and partly relaxed in r²SCAN with the channel's inner planes held. The barriers use this stack's line-up, HSE06 edges for the channel, and dielectric-dependent PBE0 edges for the vibrating glass. The channel is two mirrored halves, whose backs are capped with hydrogen and face each other across a gap.", "check_against_measurements": {"summary": "Barriers for holes were compared with 18 photoemission values from three groups, mostly of simple oxides on GaN. A change of insulator within one group's values was 0.63 eV off, against 1.03 eV for predicting no change, but among the metal oxides alone it was hardly better than predicting no change. Barriers for electrons failed the same check (1.6 eV off, no better than no change), and oxynitrides, the interface's own dipole and the other properties are unchecked.", "properties": {"barrier for holes": {"bar": "missed, with an error in a change of 0.63 eV, where 0.5 was allowed and predicting no change gives 1.03", "least_change_taken_as_resolved": "0.65 eV"}}, "failed": {"barrier for electrons": "an error in a change of 1.63 eV, against a bar of 0.50 and 1.60 for predicting no change"}}, "known_limit": "Against 12 measured cases on GaN and SiC, ten of this method's conduction edges were within about 0.8 eV, as often high as low. MgO's was about 3 eV too low, and that of an oxide of Al and Ti 1.5 eV too high. So a change in the barrier for electrons between insulators was no better than predicting none.", "caveats": ["By our own rule, a cell is partly crystallised if its cations' strongest Bragg peak is over half a perfect crystal's. Glassy ones have 0.15 to 0.4 of it, and some lie between.", "The hybrid's gaps of these glasses can miss those of real films by about 2 eV either way. Silica's is 9.9 eV against a measured 8.9 (Afanas'ev and Stesmans, 2000), and MgO's barriers on GaN are 2.3 eV for holes and 0.1 for electrons, against a measured 1.2 and 2.8 (Supardan and colleagues, 2019)."], "against_photoemission": "This very pair wasn't compared. In the check's Al₂O₃ on GaN, the insulator's conduction edge over the channel's valence edge is 0.13 eV above the median of 3 series of measurements (whose values span 0.8 eV), and the barrier for holes is within 0.1 eV of the median of 2 series of measurements (whose values span 0.8 eV). In the check's Al₀.₆₄Ti₀.₃₆O₁.₆₈ on GaN, the insulator's conduction edge over the channel's valence edge is 1.55 eV above one group's measured value, and the barrier for holes is 0.66 eV above one group's measured value. Nitrogen moves the valence edge, and this design may miss by another amount.", "quench_ps": 13.8, "partly_crystallised": false, "strongest_bragg_peak_of_the_cations": 0.2, "barriers_ev": {"electrons": 1.784, "holes": 0.543}, "r2scan_gap_at_one_k_point_ev": 1.305, "largest_force_left_ev_angstrom": 0.09, "structure_from_learned_potential": {"lattice_angstrom": [[9.567, 5.524, 0.0], [-9.567, 5.524, 0.0], [0.0, 0.0, 46.401]], "sites_fractional": [["Ga", 0.0027, 0.4979, 0.6013], ["Ga", 0.1552, 0.8251, 0.6057], ["Ga", 0.9959, 0.9968, 0.6066], ["Ga", 0.1671, 0.3298, 0.6041], ["Ga", 0.3325, 0.6803, 0.6041], ["Ga", 0.3298, 0.1652, 0.6082], ["Ga", 0.4943, 0.5058, 0.6048], ["Ga", 0.6644, 0.8295, 0.606], ["Ga", 0.5008, 0.0025, 0.6036], ["Ga", 0.6688, 0.3351, 0.6013], ["Ga", 0.8309, 0.6648, 0.6044], ["Ga", 0.8357, 0.165, 0.6023], ["N", 0.1622, 0.6683, 0.5889], ["N", 0.3281, 0.9974, 0.5929], ["N", 0.1655, 0.1618, 0.5917], ["N", 0.3291, 0.5054, 0.591], ["N", 0.5048, 0.8386, 0.5906], ["N", 0.4974, 0.3342, 0.5931], ["N", 0.6649, 0.665, 0.591], ["N", 0.8308, 0.9952, 0.5911], ["N", 0.668, 0.1689, 0.5897], ["N", 0.8338, 0.5001, 0.5898], ["N", 0.9944, 0.8322, 0.591], ["N", 0.0015, 0.3301, 0.5896], ["Ga", 0.1666, 0.6677, 0.5478], ["Ga", 0.3318, 0.9995, 0.5497], ["Ga", 0.1663, 0.1652, 0.5493], ["Ga", 0.3325, 0.5009, 0.5489], ["Ga", 0.5013, 0.8339, 0.5486], ["Ga", 0.4984, 0.3331, 0.5492], ["Ga", 0.6667, 0.6669, 0.5489], ["Ga", 0.8332, 0.9983, 0.549], ["Ga", 0.6668, 0.1664, 0.5478], ["Ga", 0.8339, 0.5009, 0.5478], ["Ga", 0.9996, 0.8337, 0.549], ["Ga", 0.0006, 0.3328, 0.5479], ["N", 0.0, 0.5, 0.5349], ["N", 0.1667, 0.8333, 0.5349], ["N", 0.0, 0.0, 0.5349], ["N", 0.1667, 0.3333, 0.5349], ["N", 0.3333, 0.6667, 0.5349], ["N", 0.3333, 0.1667, 0.5349], ["N", 0.5, 0.5, 0.5349], ["N", 0.6667, 0.8333, 0.5349], ["N", 0.5, 0.0, 0.5349], ["N", 0.6667, 0.3333, 0.5349], ["N", 0.8333, 0.6667, 0.5349], ["N", 0.8333, 0.1667, 0.5349], ["Ga", 0.0, 0.5, 0.4927], ["Ga", 0.1667, 0.8333, 0.4927], ["Ga", 0.0, 0.0, 0.4927], ["Ga", 0.1667, 0.3333, 0.4927], ["Ga", 0.3333, 0.6667, 0.4927], ["Ga", 0.3333, 0.1667, 0.4927], ["Ga", 0.5, 0.5, 0.4927], ["Ga", 0.6667, 0.8333, 0.4927], ["Ga", 0.5, 0.0, 0.4927], ["Ga", 0.6667, 0.3333, 0.4927], ["Ga", 0.8333, 0.6667, 0.4927], ["Ga", 0.8333, 0.1667, 0.4927], ["N", 0.1667, 0.6667, 0.4789], ["N", 0.3333, 1.0, 0.4789], ["N", 0.1667, 0.1667, 0.4789], ["N", 0.3333, 0.5, 0.4789], ["N", 0.5, 0.8333, 0.4789], ["N", 0.5, 0.3333, 0.4789], ["N", 0.6667, 0.6667, 0.4789], ["N", 0.8333, 1.0, 0.4789], ["N", 0.6667, 0.1667, 0.4789], ["N", 0.8333, 0.5, 0.4789], ["N", 0.0, 0.8333, 0.4789], ["N", 1.0, 0.3333, 0.4789], ["Ga", 0.1667, 0.6667, 0.4368], ["Ga", 0.3333, 1.0, 0.4368], ["Ga", 0.1667, 0.1667, 0.4368], ["Ga", 0.3333, 0.5, 0.4368], ["Ga", 0.5, 0.8333, 0.4368], ["Ga", 0.5, 0.3333, 0.4368], ["Ga", 0.6667, 0.6667, 0.4368], ["Ga", 0.8333, 1.0, 0.4368], ["Ga", 0.6667, 0.1667, 0.4368], ["Ga", 0.8333, 0.5, 0.4368], ["Ga", 0.0, 0.8333, 0.4368], ["Ga", 1.0, 0.3333, 0.4368], ["N", 0.0, 0.5, 0.423], ["N", 0.1667, 0.8333, 0.423], ["N", 0.0, 0.0, 0.423], ["N", 0.1667, 0.3333, 0.423], ["N", 0.3333, 0.6667, 0.423], ["N", 0.3333, 0.1667, 0.423], ["N", 0.5, 0.5, 0.423], ["N", 0.6667, 0.8333, 0.423], ["N", 0.5, 0.0, 0.423], ["N", 0.6667, 0.3333, 0.423], ["N", 0.8333, 0.6667, 0.423], ["N", 0.8333, 0.1667, 0.423], ["Ga", 0.0, 0.5, 0.3808], ["Ga", 0.1667, 0.8333, 0.3808], ["Ga", 0.0, 0.0, 0.3808], ["Ga", 0.1667, 0.3333, 0.3808], ["Ga", 0.3333, 0.6667, 0.3808], ["Ga", 0.3333, 0.1667, 0.3808], ["Ga", 0.5, 0.5, 0.3808], ["Ga", 0.6667, 0.8333, 0.3808], ["Ga", 0.5, 0.0, 0.3808], ["Ga", 0.6667, 0.3333, 0.3808], ["Ga", 0.8333, 0.6667, 0.3808], ["Ga", 0.8333, 0.1667, 0.3808], ["N", 0.1667, 0.6667, 0.367], ["N", 0.3333, 1.0, 0.367], ["N", 0.1667, 0.1667, 0.367], ["N", 0.3333, 0.5, 0.367], ["N", 0.5, 0.8333, 0.367], ["N", 0.5, 0.3333, 0.367], ["N", 0.6667, 0.6667, 0.367], ["N", 0.8333, 1.0, 0.367], ["N", 0.6667, 0.1667, 0.367], ["N", 0.8333, 0.5, 0.367], ["N", 0.0, 0.8333, 0.367], ["N", 1.0, 0.3333, 0.367], ["H", 0.3333, 1.0, 0.345], ["H", 0.1667, 0.1667, 0.345], ["H", 0.3333, 0.5, 0.345], ["H", 0.5, 0.8333, 0.345], ["H", 0.6667, 0.6667, 0.345], ["H", 0.6667, 0.1667, 0.345], ["H", 0.8333, 0.5, 0.345], ["H", 0.0, 0.8333, 0.345], ["H", 1.0, 0.3333, 0.345], ["Ga", 0.0124, 0.5147, 0.9975], ["Ga", 0.1745, 0.8433, 0.0042], ["Ga", 0.0071, 0.0088, 0.0023], ["Ga", 0.1727, 0.3332, 0.0002], ["Ga", 0.3449, 0.6779, 0.9993], ["Ga", 0.3424, 0.1716, 0.9971], ["Ga", 0.505, 0.4994, 0.996], ["Ga", 0.6698, 0.8314, 0.9996], ["Ga", 0.509, 0.0076, 0.9969], ["Ga", 0.677, 0.3436, 0.0027], ["Ga", 0.8397, 0.6748, 0.0003], ["Ga", 0.8378, 0.1719, 0.0078], ["N", 0.1747, 0.6739, 0.0146], ["N", 0.3449, 0.0087, 0.0134], ["N", 0.1768, 0.171, 0.0144], ["N", 0.3404, 0.5045, 0.012], ["N", 0.5101, 0.8433, 0.0141], ["N", 0.5056, 0.3372, 0.0132], ["N", 0.6686, 0.6648, 0.0132], ["N", 0.836, 0.0026, 0.014], ["N", 0.6714, 0.1723, 0.0148], ["N", 0.8456, 0.5112, 0.0139], ["N", 0.0043, 0.8399, 0.0153], ["N", 0.0065, 0.3415, 0.0129], ["Ga", 0.1678, 0.6669, 0.0562], ["Ga", 0.3363, 0.0026, 0.0557], ["Ga", 0.1693, 0.1675, 0.0561], ["Ga", 0.3357, 0.5016, 0.0549], ["Ga", 0.5009, 0.8349, 0.0555], ["Ga", 0.4996, 0.3342, 0.0554], ["Ga", 0.666, 0.6652, 0.0554], ["Ga", 0.8329, 0.9979, 0.0569], ["Ga", 0.6645, 0.1661, 0.057], ["Ga", 0.8359, 0.5023, 0.0559], ["Ga", 0.0, 0.8333, 0.0568], ["Ga", 0.0031, 0.337, 0.0564], ["N", 0.0, 0.5, 0.0698], ["N", 0.1667, 0.8333, 0.0698], ["N", 0.0, 0.0, 0.0698], ["N", 0.1667, 0.3333, 0.0698], ["N", 0.3333, 0.6667, 0.0698], ["N", 0.3333, 0.1667, 0.0698], ["N", 0.5, 0.5, 0.0698], ["N", 0.6667, 0.8333, 0.0698], ["N", 0.5, 0.0, 0.0698], ["N", 0.6667, 0.3333, 0.0698], ["N", 0.8333, 0.6667, 0.0698], ["N", 0.8333, 0.1667, 0.0698], ["Ga", 0.0, 0.5, 0.1119], ["Ga", 0.1667, 0.8333, 0.1119], ["Ga", 0.0, 0.0, 0.1119], ["Ga", 0.1667, 0.3333, 0.1119], ["Ga", 0.3333, 0.6667, 0.1119], ["Ga", 0.3333, 0.1667, 0.1119], ["Ga", 0.5, 0.5, 0.1119], ["Ga", 0.6667, 0.8333, 0.1119], ["Ga", 0.5, 0.0, 0.1119], ["Ga", 0.6667, 0.3333, 0.1119], ["Ga", 0.8333, 0.6667, 0.1119], ["Ga", 0.8333, 0.1667, 0.1119], ["N", 0.1667, 0.6667, 0.1257], ["N", 0.3333, 1.0, 0.1257], ["N", 0.1667, 0.1667, 0.1257], ["N", 0.3333, 0.5, 0.1257], ["N", 0.5, 0.8333, 0.1257], ["N", 0.5, 0.3333, 0.1257], ["N", 0.6667, 0.6667, 0.1257], ["N", 0.8333, 1.0, 0.1257], ["N", 0.6667, 0.1667, 0.1257], ["N", 0.8333, 0.5, 0.1257], ["N", 0.0, 0.8333, 0.1257], ["N", 1.0, 0.3333, 0.1257], ["Ga", 0.1667, 0.6667, 0.1679], ["Ga", 0.3333, 1.0, 0.1679], ["Ga", 0.1667, 0.1667, 0.1679], ["Ga", 0.3333, 0.5, 0.1679], ["Ga", 0.5, 0.8333, 0.1679], ["Ga", 0.5, 0.3333, 0.1679], ["Ga", 0.6667, 0.6667, 0.1679], ["Ga", 0.8333, 1.0, 0.1679], ["Ga", 0.6667, 0.1667, 0.1679], ["Ga", 0.8333, 0.5, 0.1679], ["Ga", 0.0, 0.8333, 0.1679], ["Ga", 1.0, 0.3333, 0.1679], ["N", 0.0, 0.5, 0.1817], ["N", 0.1667, 0.8333, 0.1817], ["N", 0.0, 0.0, 0.1817], ["N", 0.1667, 0.3333, 0.1817], ["N", 0.3333, 0.6667, 0.1817], ["N", 0.3333, 0.1667, 0.1817], ["N", 0.5, 0.5, 0.1817], ["N", 0.6667, 0.8333, 0.1817], ["N", 0.5, 0.0, 0.1817], ["N", 0.6667, 0.3333, 0.1817], ["N", 0.8333, 0.6667, 0.1817], ["N", 0.8333, 0.1667, 0.1817], ["Ga", 0.0, 0.5, 0.2239], ["Ga", 0.1667, 0.8333, 0.2239], ["Ga", 0.0, 0.0, 0.2239], ["Ga", 0.1667, 0.3333, 0.2239], ["Ga", 0.3333, 0.6667, 0.2239], ["Ga", 0.3333, 0.1667, 0.2239], ["Ga", 0.5, 0.5, 0.2239], ["Ga", 0.6667, 0.8333, 0.2239], ["Ga", 0.5, 0.0, 0.2239], ["Ga", 0.6667, 0.3333, 0.2239], ["Ga", 0.8333, 0.6667, 0.2239], ["Ga", 0.8333, 0.1667, 0.2239], ["N", 0.1667, 0.6667, 0.2377], ["N", 0.3333, 1.0, 0.2377], ["N", 0.1667, 0.1667, 0.2377], ["N", 0.3333, 0.5, 0.2377], ["N", 0.5, 0.8333, 0.2377], ["N", 0.5, 0.3333, 0.2377], ["N", 0.6667, 0.6667, 0.2377], ["N", 0.8333, 1.0, 0.2377], ["N", 0.6667, 0.1667, 0.2377], ["N", 0.8333, 0.5, 0.2377], ["N", 0.0, 0.8333, 0.2377], ["N", 1.0, 0.3333, 0.2377], ["H", 0.3333, 1.0, 0.2597], ["H", 0.1667, 0.1667, 0.2597], ["H", 0.3333, 0.5, 0.2597], ["H", 0.5, 0.8333, 0.2597], ["H", 0.6667, 0.6667, 0.2597], ["H", 0.6667, 0.1667, 0.2597], ["H", 0.8333, 0.5, 0.2597], ["H", 0.0, 0.8333, 0.2597], ["H", 1.0, 0.3333, 0.2597], ["O", 0.3376, 0.1751, 0.6491], ["O", 0.2813, 0.423, 0.7845], ["N", 0.73, 0.0634, 0.8005], ["O", 0.796, 0.5375, 0.9166], ["O", 0.0255, 0.5119, 0.813], ["Y", 0.5338, 0.086, 0.7286], ["Y", 0.9839, 0.6249, 0.8438], ["Al", 0.1714, 0.2683, 0.8061], ["O", 0.0289, 0.465, 0.7505], ["O", 0.4138, 0.8964, 0.7025], ["O", 0.2904, 0.2334, 0.9079], ["O", 0.9111, 0.0226, 0.8923], ["Al", 0.9639, 0.8983, 0.8829], ["Y", 0.6793, 0.6511, 0.9258], ["N", 0.3361, 0.7539, 0.7933], ["O", 0.4358, 0.6177, 0.8492], ["O", 0.3499, 0.5776, 0.9046], ["Al", 0.2593, 0.8633, 0.7903], ["O", 0.4115, 0.9952, 0.875], ["O", 0.0905, 0.3603, 0.6987], ["O", 0.9508, 0.008, 0.7013], ["O", 0.0671, 0.7905, 0.8058], ["Y", 0.3176, 0.9486, 0.6668], ["O", 0.9108, 0.4486, 0.8733], ["Y", 0.1984, 0.5151, 0.6619], ["O", 0.3943, 0.654, 0.7414], ["N", 0.3477, 0.7109, 0.9597], ["O", 0.357, 0.179, 0.9577], ["Y", 0.7843, 0.9885, 0.6747], ["O", 0.004, 0.0028, 0.963], ["Al", 0.7327, 0.0318, 0.762], ["Y", 0.336, 0.4186, 0.8766], ["Al", 0.4741, 0.756, 0.7733], ["O", 0.389, 0.6184, 0.6879], ["Al", 0.0689, 0.9464, 0.8182], ["O", 0.7066, 0.1508, 0.6916], ["O", 0.003, 0.2285, 0.7975], ["Al", 0.459, 0.77, 0.7119], ["Y", 0.1989, 0.4874, 0.9369], ["O", 0.5666, 0.9104, 0.7495], ["Y", 0.2239, 0.4411, 0.7377], ["O", 0.7875, 0.4863, 0.7809], ["Al", 0.8674, 0.5066, 0.6563], ["O", 0.7657, 0.1526, 0.8746], ["Y", 0.2463, 0.5714, 0.8208], ["O", 0.1674, 0.9736, 0.6953], ["Al", 0.9082, 0.3044, 0.89], ["O", 0.5424, 0.2352, 0.9164], ["O", 0.6273, 0.8916, 0.8555], ["Y", 0.8968, 0.3439, 0.7137], ["Al", 0.3635, 0.1588, 0.7959], ["O", 0.4894, 0.2404, 0.7051], ["Y", 0.1474, 0.1667, 0.6773], ["O", 0.8183, 0.296, 0.9235], ["Al", 0.6477, 0.2012, 0.9405], ["Y", 0.5378, 0.3777, 0.6679], ["O", 0.4839, 0.5161, 0.6444], ["Al", 0.6823, 0.1766, 0.6553], ["O", 0.8583, 0.7087, 0.9604], ["O", 0.6281, 0.5743, 0.6921], ["O", 0.2191, 0.7352, 0.8518], ["O", 0.633, 0.8082, 0.7026], ["Al", 0.2725, 0.9196, 0.8502], ["Y", 0.6878, 0.401, 0.8811], ["O", 0.172, 0.3244, 0.6435], ["O", 0.0012, 0.4905, 0.6412], ["Y", 0.9676, 0.8178, 0.6767], ["Al", 0.862, 0.4646, 0.9406], ["N", 0.5813, 0.6747, 0.7866], ["Al", 0.4078, 0.2753, 0.7342], ["O", 0.7163, 0.3505, 0.9642], ["O", 0.2596, 0.7981, 0.9141], ["O", 0.8152, 0.1526, 0.6418], ["O", 0.9041, 0.7531, 0.7341], ["O", 0.8988, 0.9238, 0.8229], ["Al", 0.4482, 0.3257, 0.931], ["O", 0.1646, 0.8593, 0.9631], ["O", 0.3147, 0.7206, 0.6413], ["Y", 0.081, 0.1502, 0.9255], ["O", 0.7025, 0.3441, 0.6455], ["Al", 0.7359, 0.9848, 0.8851], ["O", 0.4893, 0.4496, 0.7464], ["O", 0.1014, 0.918, 0.8563], ["O", 0.5986, 0.8812, 0.9106], ["O", 0.8869, 0.5125, 0.6932], ["Y", 0.4075, 0.7682, 0.8813], ["Al", 0.886, 0.0454, 0.8002], ["Y", 0.3326, 0.0226, 0.9192], ["O", 0.1233, 0.8236, 0.6451], ["O", 0.4232, 0.1638, 0.7597], ["O", 0.9773, 0.9903, 0.6469], ["O", 0.0692, 0.9243, 0.9146], ["Al", 0.6703, 0.4251, 0.8103], ["O", 0.7965, 0.7524, 0.8812], ["Al", 0.0121, 0.8591, 0.9499], ["O", 0.5357, 0.4595, 0.8991], ["Y", 0.0711, 0.987, 0.7414], ["Y", 0.8626, 0.3173, 0.7917], ["N", 0.5413, 0.0257, 0.956], ["Y", 0.6642, 0.7275, 0.8358], ["Y", 0.5958, 0.064, 0.8349], ["O", 0.1563, 0.3087, 0.9611], ["O", 0.2347, 0.235, 0.7256], ["O", 0.8316, 0.6357, 0.6441], ["Al", 0.1989, 0.731, 0.9483], ["O", 0.0706, 0.3276, 0.9025], ["N", 0.1746, 0.1086, 0.7968], ["Y", 0.9941, 0.6483, 0.7624], ["O", 0.1814, 0.8674, 0.7569], ["O", 0.4843, 0.3544, 0.8035], ["Al", 0.5548, 0.6604, 0.6709], ["O", 0.87, 0.9896, 0.7624], ["Y", 0.6768, 0.6749, 0.7355], ["Al", 0.4659, 0.4856, 0.7827], ["O", 0.5205, 0.0494, 0.6428], ["O", 0.6866, 0.2883, 0.8254], ["O", 0.7568, 0.1938, 0.7481], ["N", 0.3584, 0.0128, 0.8163], ["O", 0.2076, 0.3496, 0.8393], ["O", 0.6477, 0.8044, 0.9606], ["N", 0.0388, 0.5518, 0.9561], ["Al", 0.5288, 0.8544, 0.9465], ["O", 0.728, 0.5474, 0.8391], ["O", 0.5112, 0.4768, 0.9558], ["O", 0.6569, 0.8065, 0.6462]]}, "structure_after_r2scan": {"lattice_angstrom": [[9.567, 5.524, 0.0], [-9.567, 5.524, 0.0], [0.0, 0.0, 46.401]], "sites_fractional": [["Ga", 0.0006, 0.4956, 0.6012], ["Ga", 0.1535, 0.8224, 0.6057], ["Ga", 0.9939, 0.9942, 0.6067], ["Ga", 0.1658, 0.3278, 0.6046], ["Ga", 0.3297, 0.6765, 0.6047], ["Ga", 0.3273, 0.1619, 0.6081], ["Ga", 0.4936, 0.5025, 0.6045], ["Ga", 0.6625, 0.8261, 0.6061], ["Ga", 0.4979, 0.9994, 0.6035], ["Ga", 0.6667, 0.3321, 0.6015], ["Ga", 0.8294, 0.6618, 0.6047], ["Ga", 0.8336, 0.1621, 0.6026], ["N", 0.1604, 0.6655, 0.5889], ["N", 0.3261, 0.9949, 0.5925], ["N", 0.1634, 0.1599, 0.5917], ["N", 0.328, 0.5029, 0.5912], ["N", 0.5024, 0.8354, 0.5909], ["N", 0.4957, 0.3309, 0.5928], ["N", 0.6641, 0.6627, 0.5908], ["N", 0.8287, 0.9926, 0.5911], ["N", 0.666, 0.1661, 0.5897], ["N", 0.8317, 0.4972, 0.5897], ["N", 0.9924, 0.8297, 0.5909], ["N", 0.9997, 0.3275, 0.5898], ["Ga", 0.1666, 0.6676, 0.548], ["Ga", 0.3315, 0.9993, 0.5498], ["Ga", 0.166, 0.1651, 0.5495], ["Ga", 0.3321, 0.5008, 0.5492], ["Ga", 0.5009, 0.8335, 0.5489], ["Ga", 0.4982, 0.3327, 0.5494], ["Ga", 0.6668, 0.6667, 0.549], ["Ga", 0.8329, 0.998, 0.5491], ["Ga", 0.6667, 0.1663, 0.548], ["Ga", 0.8336, 0.5007, 0.548], ["Ga", 0.9993, 0.8334, 0.5492], ["Ga", 0.0006, 0.3324, 0.5482], ["N", 0.0, 0.5, 0.5349], ["N", 0.1667, 0.8333, 0.5349], ["N", 0.0, 0.0, 0.5349], ["N", 0.1667, 0.3333, 0.5349], ["N", 0.3333, 0.6667, 0.5349], ["N", 0.3333, 0.1667, 0.5349], ["N", 0.5, 0.5, 0.5349], ["N", 0.6667, 0.8333, 0.5349], ["N", 0.5, 0.0, 0.5349], ["N", 0.6667, 0.3333, 0.5349], ["N", 0.8333, 0.6667, 0.5349], ["N", 0.8333, 0.1667, 0.5349], ["Ga", 0.0, 0.5, 0.4927], ["Ga", 0.1667, 0.8333, 0.4927], ["Ga", 0.0, 0.0, 0.4927], ["Ga", 0.1667, 0.3333, 0.4927], ["Ga", 0.3333, 0.6667, 0.4927], ["Ga", 0.3333, 0.1667, 0.4927], ["Ga", 0.5, 0.5, 0.4927], ["Ga", 0.6667, 0.8333, 0.4927], ["Ga", 0.5, 0.0, 0.4927], ["Ga", 0.6667, 0.3333, 0.4927], ["Ga", 0.8333, 0.6667, 0.4927], ["Ga", 0.8333, 0.1667, 0.4927], ["N", 0.1667, 0.6667, 0.4789], ["N", 0.3333, 1.0, 0.4789], ["N", 0.1667, 0.1667, 0.4789], ["N", 0.3333, 0.5, 0.4789], ["N", 0.5, 0.8333, 0.4789], ["N", 0.5, 0.3333, 0.4789], ["N", 0.6667, 0.6667, 0.4789], ["N", 0.8333, 1.0, 0.4789], ["N", 0.6667, 0.1667, 0.4789], ["N", 0.8333, 0.5, 0.4789], ["N", 0.0, 0.8333, 0.4789], ["N", 1.0, 0.3333, 0.4789], ["Ga", 0.1667, 0.6667, 0.4368], ["Ga", 0.3333, 1.0, 0.4368], ["Ga", 0.1667, 0.1667, 0.4368], ["Ga", 0.3333, 0.5, 0.4368], ["Ga", 0.5, 0.8333, 0.4368], ["Ga", 0.5, 0.3333, 0.4368], ["Ga", 0.6667, 0.6667, 0.4368], ["Ga", 0.8333, 1.0, 0.4368], ["Ga", 0.6667, 0.1667, 0.4368], ["Ga", 0.8333, 0.5, 0.4368], ["Ga", 0.0, 0.8333, 0.4368], ["Ga", 1.0, 0.3333, 0.4368], ["N", 0.0, 0.5, 0.423], ["N", 0.1667, 0.8333, 0.423], ["N", 0.0, 0.0, 0.423], ["N", 0.1667, 0.3333, 0.423], ["N", 0.3333, 0.6667, 0.423], ["N", 0.3333, 0.1667, 0.423], ["N", 0.5, 0.5, 0.423], ["N", 0.6667, 0.8333, 0.423], ["N", 0.5, 0.0, 0.423], ["N", 0.6667, 0.3333, 0.423], ["N", 0.8333, 0.6667, 0.423], ["N", 0.8333, 0.1667, 0.423], ["Ga", 0.0, 0.5, 0.3808], ["Ga", 0.1667, 0.8333, 0.3808], ["Ga", 0.0, 0.0, 0.3808], ["Ga", 0.1667, 0.3333, 0.3808], ["Ga", 0.3333, 0.6667, 0.3808], ["Ga", 0.3333, 0.1667, 0.3808], ["Ga", 0.5, 0.5, 0.3808], ["Ga", 0.6667, 0.8333, 0.3808], ["Ga", 0.5, 0.0, 0.3808], ["Ga", 0.6667, 0.3333, 0.3808], ["Ga", 0.8333, 0.6667, 0.3808], ["Ga", 0.8333, 0.1667, 0.3808], ["N", 0.1667, 0.6667, 0.367], ["N", 0.3333, 1.0, 0.367], ["N", 0.1667, 0.1667, 0.367], ["N", 0.3333, 0.5, 0.367], ["N", 0.5, 0.8333, 0.367], ["N", 0.5, 0.3333, 0.367], ["N", 0.6667, 0.6667, 0.367], ["N", 0.8333, 1.0, 0.367], ["N", 0.6667, 0.1667, 0.367], ["N", 0.8333, 0.5, 0.367], ["N", 0.0, 0.8333, 0.367], ["N", 1.0, 0.3333, 0.367], ["H", 0.3333, 1.0, 0.345], ["H", 0.1667, 0.1667, 0.345], ["H", 0.3333, 0.5, 0.345], ["H", 0.5, 0.8333, 0.345], ["H", 0.6667, 0.6667, 0.345], ["H", 0.6667, 0.1667, 0.345], ["H", 0.8333, 0.5, 0.345], ["H", 0.0, 0.8333, 0.345], ["H", 1.0, 0.3333, 0.345], ["Ga", 0.0086, 0.5121, 0.9975], ["Ga", 0.1714, 0.8413, 0.0039], ["Ga", 0.0044, 0.0067, 0.0021], ["Ga", 0.1694, 0.3305, 0.9998], ["Ga", 0.3412, 0.6751, 0.9991], ["Ga", 0.3399, 0.1691, 0.9972], ["Ga", 0.5017, 0.4962, 0.996], ["Ga", 0.6662, 0.8283, 0.9993], ["Ga", 0.5069, 0.005, 0.9973], ["Ga", 0.6736, 0.3409, 0.0026], ["Ga", 0.8361, 0.6723, 0.0001], ["Ga", 0.8345, 0.1699, 0.0073], ["N", 0.1716, 0.6722, 0.0145], ["N", 0.3419, 0.0063, 0.0135], ["N", 0.1741, 0.169, 0.0142], ["N", 0.3372, 0.5015, 0.0119], ["N", 0.5071, 0.8402, 0.0142], ["N", 0.5029, 0.335, 0.0134], ["N", 0.6655, 0.6622, 0.0133], ["N", 0.8331, 0.0007, 0.0138], ["N", 0.6687, 0.1706, 0.0151], ["N", 0.8422, 0.509, 0.0139], ["N", 0.0015, 0.8379, 0.0151], ["N", 0.0037, 0.3394, 0.013], ["Ga", 0.1676, 0.6668, 0.056], ["Ga", 0.3359, 0.0023, 0.0555], ["Ga", 0.1689, 0.1674, 0.0559], ["Ga", 0.3353, 0.501, 0.0546], ["Ga", 0.5006, 0.8345, 0.0555], ["Ga", 0.4992, 0.3339, 0.0553], ["Ga", 0.6655, 0.6648, 0.0553], ["Ga", 0.8324, 0.9978, 0.0566], ["Ga", 0.6644, 0.1661, 0.0569], ["Ga", 0.8356, 0.5021, 0.0558], ["Ga", 0.9996, 0.833, 0.0566], ["Ga", 0.0027, 0.3367, 0.0561], ["N", 0.0, 0.5, 0.0698], ["N", 0.1667, 0.8333, 0.0698], ["N", 0.0, 0.0, 0.0698], ["N", 0.1667, 0.3333, 0.0698], ["N", 0.3333, 0.6667, 0.0698], ["N", 0.3333, 0.1667, 0.0698], ["N", 0.5, 0.5, 0.0698], ["N", 0.6667, 0.8333, 0.0698], ["N", 0.5, 0.0, 0.0698], ["N", 0.6667, 0.3333, 0.0698], ["N", 0.8333, 0.6667, 0.0698], ["N", 0.8333, 0.1667, 0.0698], ["Ga", 0.0, 0.5, 0.1119], ["Ga", 0.1667, 0.8333, 0.1119], ["Ga", 0.0, 0.0, 0.1119], ["Ga", 0.1667, 0.3333, 0.1119], ["Ga", 0.3333, 0.6667, 0.1119], ["Ga", 0.3333, 0.1667, 0.1119], ["Ga", 0.5, 0.5, 0.1119], ["Ga", 0.6667, 0.8333, 0.1119], ["Ga", 0.5, 0.0, 0.1119], ["Ga", 0.6667, 0.3333, 0.1119], ["Ga", 0.8333, 0.6667, 0.1119], ["Ga", 0.8333, 0.1667, 0.1119], ["N", 0.1667, 0.6667, 0.1257], ["N", 0.3333, 1.0, 0.1257], ["N", 0.1667, 0.1667, 0.1257], ["N", 0.3333, 0.5, 0.1257], ["N", 0.5, 0.8333, 0.1257], ["N", 0.5, 0.3333, 0.1257], ["N", 0.6667, 0.6667, 0.1257], ["N", 0.8333, 1.0, 0.1257], ["N", 0.6667, 0.1667, 0.1257], ["N", 0.8333, 0.5, 0.1257], ["N", 0.0, 0.8333, 0.1257], ["N", 1.0, 0.3333, 0.1257], ["Ga", 0.1667, 0.6667, 0.1679], ["Ga", 0.3333, 1.0, 0.1679], ["Ga", 0.1667, 0.1667, 0.1679], ["Ga", 0.3333, 0.5, 0.1679], ["Ga", 0.5, 0.8333, 0.1679], ["Ga", 0.5, 0.3333, 0.1679], ["Ga", 0.6667, 0.6667, 0.1679], ["Ga", 0.8333, 1.0, 0.1679], ["Ga", 0.6667, 0.1667, 0.1679], ["Ga", 0.8333, 0.5, 0.1679], ["Ga", 0.0, 0.8333, 0.1679], ["Ga", 1.0, 0.3333, 0.1679], ["N", 0.0, 0.5, 0.1817], ["N", 0.1667, 0.8333, 0.1817], ["N", 0.0, 0.0, 0.1817], ["N", 0.1667, 0.3333, 0.1817], ["N", 0.3333, 0.6667, 0.1817], ["N", 0.3333, 0.1667, 0.1817], ["N", 0.5, 0.5, 0.1817], ["N", 0.6667, 0.8333, 0.1817], ["N", 0.5, 0.0, 0.1817], ["N", 0.6667, 0.3333, 0.1817], ["N", 0.8333, 0.6667, 0.1817], ["N", 0.8333, 0.1667, 0.1817], ["Ga", 0.0, 0.5, 0.2239], ["Ga", 0.1667, 0.8333, 0.2239], ["Ga", 0.0, 0.0, 0.2239], ["Ga", 0.1667, 0.3333, 0.2239], ["Ga", 0.3333, 0.6667, 0.2239], ["Ga", 0.3333, 0.1667, 0.2239], ["Ga", 0.5, 0.5, 0.2239], ["Ga", 0.6667, 0.8333, 0.2239], ["Ga", 0.5, 0.0, 0.2239], ["Ga", 0.6667, 0.3333, 0.2239], ["Ga", 0.8333, 0.6667, 0.2239], ["Ga", 0.8333, 0.1667, 0.2239], ["N", 0.1667, 0.6667, 0.2377], ["N", 0.3333, 1.0, 0.2377], ["N", 0.1667, 0.1667, 0.2377], ["N", 0.3333, 0.5, 0.2377], ["N", 0.5, 0.8333, 0.2377], ["N", 0.5, 0.3333, 0.2377], ["N", 0.6667, 0.6667, 0.2377], ["N", 0.8333, 1.0, 0.2377], ["N", 0.6667, 0.1667, 0.2377], ["N", 0.8333, 0.5, 0.2377], ["N", 0.0, 0.8333, 0.2377], ["N", 1.0, 0.3333, 0.2377], ["H", 0.3333, 1.0, 0.2597], ["H", 0.1667, 0.1667, 0.2597], ["H", 0.3333, 0.5, 0.2597], ["H", 0.5, 0.8333, 0.2597], ["H", 0.6667, 0.6667, 0.2597], ["H", 0.6667, 0.1667, 0.2597], ["H", 0.8333, 0.5, 0.2597], ["H", 0.0, 0.8333, 0.2597], ["H", 1.0, 0.3333, 0.2597], ["O", 0.3309, 0.1683, 0.6487], ["O", 0.2704, 0.4052, 0.7847], ["N", 0.7161, 0.0467, 0.8006], ["O", 0.7876, 0.528, 0.9165], ["O", 0.0146, 0.4972, 0.8131], ["Y", 0.5226, 0.0698, 0.729], ["Y", 0.9741, 0.6115, 0.8435], ["Al", 0.1601, 0.2524, 0.8067], ["O", 0.0141, 0.4469, 0.7511], ["O", 0.4049, 0.8814, 0.7025], ["O", 0.2827, 0.2232, 0.9083], ["O", 0.9019, 0.0128, 0.892], ["Al", 0.9524, 0.8865, 0.8829], ["Y", 0.67, 0.6411, 0.9255], ["N", 0.3187, 0.7327, 0.7916], ["O", 0.4251, 0.6062, 0.8496], ["O", 0.346, 0.5686, 0.905], ["Al", 0.248, 0.8474, 0.79], ["O", 0.399, 0.9849, 0.8749], ["O", 0.0811, 0.35, 0.6991], ["O", 0.9441, 0.9974, 0.701], ["O", 0.0556, 0.7757, 0.8059], ["Y", 0.3119, 0.94, 0.6672], ["O", 0.9024, 0.4378, 0.8736], ["Y", 0.1892, 0.5088, 0.663], ["O", 0.3842, 0.6352, 0.7404], ["N", 0.3418, 0.7059, 0.9596], ["O", 0.354, 0.172, 0.9579], ["Y", 0.7769, 0.9799, 0.6751], ["O", 0.9988, 0.9969, 0.9628], ["Al", 0.7203, 0.0148, 0.7623], ["Y", 0.3279, 0.4081, 0.8768], ["Al", 0.4604, 0.7368, 0.7726], ["O", 0.3867, 0.6117, 0.6863], ["Al", 0.056, 0.9308, 0.8182], ["O", 0.6959, 0.1382, 0.6915], ["O", 0.992, 0.2144, 0.7984], ["Al", 0.4539, 0.757, 0.7117], ["Y", 0.189, 0.4805, 0.9362], ["O", 0.5565, 0.8911, 0.7489], ["Y", 0.2084, 0.4237, 0.7391], ["O", 0.7762, 0.4716, 0.7813], ["Al", 0.8609, 0.4984, 0.6565], ["O", 0.7554, 0.1416, 0.8753], ["Y", 0.2359, 0.5573, 0.8208], ["O", 0.1609, 0.964, 0.6954], ["Al", 0.8992, 0.2933, 0.8902], ["O", 0.536, 0.2253, 0.9164], ["O", 0.6163, 0.8797, 0.8557], ["Y", 0.8851, 0.3289, 0.7143], ["Al", 0.3521, 0.1422, 0.7959], ["O", 0.4787, 0.2246, 0.705], ["Y", 0.1408, 0.1584, 0.6775], ["O", 0.8136, 0.2888, 0.9239], ["Al", 0.6425, 0.1939, 0.9407], ["Y", 0.5297, 0.3652, 0.6684], ["O", 0.4869, 0.5091, 0.6439], ["Al", 0.6755, 0.1681, 0.6555], ["O", 0.8514, 0.7029, 0.9603], ["O", 0.6201, 0.5602, 0.6922], ["O", 0.21, 0.7225, 0.8516], ["O", 0.6289, 0.7955, 0.7022], ["Al", 0.2609, 0.9059, 0.8501], ["Y", 0.68, 0.3906, 0.8808], ["O", 0.1686, 0.3217, 0.644], ["O", 0.9957, 0.4856, 0.6408], ["Y", 0.9629, 0.8126, 0.6765], ["Al", 0.8554, 0.4578, 0.9406], ["N", 0.5672, 0.6576, 0.7868], ["Al", 0.3976, 0.2598, 0.7342], ["O", 0.7104, 0.3441, 0.9642], ["O", 0.2501, 0.7882, 0.914], ["O", 0.8088, 0.1449, 0.6418], ["O", 0.8948, 0.7393, 0.7339], ["O", 0.8859, 0.9077, 0.8226], ["Al", 0.4421, 0.3169, 0.9311], ["O", 0.1583, 0.8536, 0.963], ["O", 0.3059, 0.7141, 0.6415], ["Y", 0.0727, 0.1421, 0.9252], ["O", 0.6967, 0.3363, 0.6452], ["Al", 0.7259, 0.9735, 0.8851], ["O", 0.4816, 0.433, 0.7467], ["O", 0.0893, 0.9036, 0.8563], ["O", 0.5891, 0.8727, 0.9107], ["O", 0.8789, 0.4974, 0.6931], ["Y", 0.3984, 0.7574, 0.8813], ["Al", 0.8738, 0.0314, 0.8005], ["Y", 0.3236, 0.0143, 0.9185], ["O", 0.1193, 0.8208, 0.6447], ["O", 0.4101, 0.1468, 0.7596], ["O", 0.9737, 0.986, 0.6467], ["O", 0.0597, 0.9149, 0.9144], ["Al", 0.66, 0.4115, 0.8107], ["O", 0.7836, 0.7428, 0.8817], ["Al", 0.0052, 0.8524, 0.9497], ["O", 0.527, 0.4474, 0.8993], ["Y", 0.0601, 0.9725, 0.7416], ["Y", 0.8514, 0.3028, 0.792], ["N", 0.5421, 0.0205, 0.9568], ["Y", 0.6517, 0.7144, 0.8357], ["Y", 0.5854, 0.052, 0.8352], ["O", 0.1474, 0.3027, 0.9608], ["O", 0.2262, 0.2234, 0.7253], ["O", 0.8295, 0.6303, 0.6442], ["Al", 0.1923, 0.7247, 0.9484], ["O", 0.063, 0.3185, 0.9022], ["N", 0.1638, 0.0931, 0.7972], ["Y", 0.9835, 0.6337, 0.7628], ["O", 0.1689, 0.8526, 0.7569], ["O", 0.4741, 0.3382, 0.8038], ["Al", 0.5527, 0.6512, 0.6706], ["O", 0.8614, 0.9786, 0.7626], ["Y", 0.6674, 0.6577, 0.7357], ["Al", 0.4548, 0.4682, 0.7828], ["O", 0.514, 0.0432, 0.6425], ["O", 0.6778, 0.2763, 0.8262], ["O", 0.7435, 0.1764, 0.7481], ["N", 0.3487, 0.9962, 0.816], ["O", 0.1996, 0.3362, 0.8396], ["O", 0.6414, 0.7964, 0.9606], ["N", 0.0324, 0.5469, 0.9562], ["Al", 0.5235, 0.8479, 0.9466], ["O", 0.7181, 0.535, 0.8393], ["O", 0.5062, 0.4683, 0.956], ["O", 0.6543, 0.7993, 0.646]]}, "definitions": "The barrier for holes is the channel's valence edge less the insulator's, and that for electrons is the insulator's conduction edge less the channel's. By our own rule, the glass's valence edge passes over one filled level for every 20 anions, which in oxides usually puts it 0.2 to 0.7 eV under the highest, and with nitrogen can put it further. Its conduction edge passes over up to as many empty levels that are spread over fewer than ten atoms.", "run_times": ["r²SCAN and HSE06 on the channel's crystal (4 atoms): 11 s on 16 vCPUs (Intel Xeon).", "melt, quench and vibrations of the glass with PET-MAD, 6 runs (112 atoms): 2,210 to 2,856 s each on 4 vCPUs (AMD EPYC).", "r²SCAN relaxation of the glass in the DFT code, 6 runs (112 atoms): 178 to 834 s each on 16 vCPUs (AMD EPYC, Intel Xeon).", "levels of the glass in the DFT code, once with HSE06 and twice with dielectric-dependent PBE0, 6 runs (112 atoms): 197 to 397 s each on 16 vCPUs (AMD EPYC, Intel Xeon).", "melt and quench of the insulator on the channel with PET-MAD, 10 runs (293 atoms): 1,160 to 1,787 s each on 16 vCPUs (AMD EPYC, Intel Xeon).", "r²SCAN relaxation of the stack in the DFT code, 10 runs (383 atoms): 338 to 972 s each on 16 vCPUs (AMD EPYC, Intel Xeon)."]}